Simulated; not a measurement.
{"formula": "DyCrTeO6", "space_group": "P-31c", "property": "phonon spectrum", "method": {"name": "harmonic phonons by finite displacements in r²SCAN+U", "program": "Our DFT code for the forces and phonopy 4.13 for the interpolation, with our own scripts for the force constants and sums", "known_error": "In our tests of r²SCAN on magnetic insulators, mostly with a U, the highest optical frequency at Γ, without any longitudinal shift, was typically 1% from the measured one and at worst 35% (17 crystals), and the entropy, which lacks the spins' part, up to 22% too low (4)."}, "notes": ["The force constants are from frozen waves at 6 distinct wavevectors, on a superlattice that is at least 10 Å across.", "Its magnetic state has less symmetry than its space group, as has any distortion that comes with it, which can split modes, and where it makes two kinds of one named point, the softer is listed.", "The LO–TO splitting is from Born charges and ε∞ found by perturbation theory in our DFT code with PBEsol+U, on the crystal as relaxed in PBEsol+U, with a U of 2.8 eV on Cr, so the longitudinal modes and the highest frequency are less sure than the rest.", "The sums over the modes are given whether or not the crystal survives to each temperature, and leave out anharmonicity, thermal expansion and the spins' part.", "The sums also lack the part of the 4f electrons that are held in the core.", "An instability between the calculated wavevectors could be missed, as could a weak one to a uniform strain.", "The Debye temperature is that of a Debye spectrum with the same mean frequency, and can lie far from the usual one, which rests on the sound waves.", "The dispersion's lines are in the reciprocal axes of the conventional cell, and run from Γ up to the wave that doubles the primitive cell. A point with * is interpolated, which is least sure for the lowest branches, and can make a real mode imaginary. At ζ = 0 the longitudinal modes have their shift for that direction. The moments make some equivalent directions unlike. Each line is only one of those, and its indices don't say which.", "Our tests of these vibrations against measurement had no crystal with a partly filled 4f shell in the core.", "The values leave out spin–orbit coupling.", "The remaining notes are on the crystal's structure and ground state.", "Dy is calculated as trivalent, with its 4f electrons held in the core, so their moment and levels are left out. Its PAW file is pslibrary's, regenerated with an added f projector that was set by agreement with VASP.", "In our tests on oxides, the gap in r²SCAN with a U missed measured ones by 0.5 eV on average, and was about as often too wide as too narrow.", "The ground state's values with spin–orbit coupling are our DFT code's without it, plus the changes that VASP finds in r²SCAN+U, since our DFT code can't add it with our PAW files that hold 4f electrons in the core.", "r²SCAN+U can choose the wrong magnetic order, or give one to a crystal that really has none."], "caution": "The crystal's structure or ground state is in some doubt; see the notes after the results.", "structure": {"cell": {"a": 5.119, "c": 9.716}, "sites": [["Dy", "2b", 0, 0, 0], ["Cr", "2c", "1/3", "2/3", 0.25], ["Te", "2d", "2/3", "1/3", 0.25], ["O", "12i", 0.009, 0.3653, 0.6401]], "relaxed_in": "r²SCAN+U (U = 1 eV on Cr)", "starting_structure": "a calculated one from the Materials Project"}, "values": {"has_imaginary_modes": false, "highest_frequency_cm-1": 746, "optical_frequencies_at_gamma_cm-1": [107, 107, 111, 111, 143, 143, 145, 146, 176, 214, 217, 225, 225, 265, 265, 289, 327, 334, 334, 350, 352, 352, 377, 377, 383, 384, 385, 473, 473, 488, 488, 502, 502, 511, 511, 528, 548, 583, 583, 587, 593, 610, 610, 611, 665, 665, 682, 682, 714, 721, 746], "frequencies_at_zone_boundary_cm-1": {"M": [55, 86, 101, 108, 116, 116, 120, 125, 150, 150, 173, 186, 204, 212, 255, 257, 266, 268, 302, 303, 313, 313, 314, 329, 332, 333, 383, 388, 393, 402, 489, 494, 497, 497, 504, 512, 519, 525, 528, 535, 596, 603, 619, 623, 626, 627, 643, 645, 664, 664, 706, 709, 723, 729], "A": [61, 61, 61, 61, 91, 91, 135, 135, 135, 135, 189, 189, 220, 220, 244, 244, 244, 244, 306, 306, 344, 344, 344, 344, 372, 372, 381, 381, 381, 381, 479, 479, 479, 479, 508, 508, 508, 508, 551, 551, 590, 590, 595, 595, 595, 595, 675, 675, 675, 675, 717, 717, 744, 744], "L": [86, 86, 98, 98, 111, 111, 119, 119, 152, 152, 178, 178, 207, 207, 252, 252, 275, 275, 306, 306, 308, 308, 321, 321, 333, 333, 386, 386, 398, 398, 492, 492, 497, 497, 508, 508, 523, 523, 531, 531, 603, 603, 617, 617, 629, 629, 634, 634, 672, 672, 708, 708, 724, 724]}, "dispersion_cm-1": {"(ζ, 0, 0)": {"ζ = 0": [0, 0, 0, 107, 107, 111, 111, 143, 145, 146, 165, 176, 214, 217, 225, 226, 265, 265, 289, 327, 334, 350, 352, 352, 352, 377, 377, 383, 384, 385, 473, 488, 488, 494, 502, 511, 511, 528, 548, 563, 583, 587, 593, 610, 610, 611, 624, 665, 682, 682, 714, 720, 721, 746], "ζ = 1/4*": [56, 73, 81, 106, 111, 116, 125, 132, 140, 151, 163, 181, 198, 205, 237, 242, 263, 265, 294, 317, 326, 335, 342, 345, 345, 354, 381, 384, 386, 393, 482, 491, 492, 497, 503, 508, 519, 524, 537, 548, 596, 600, 609, 611, 613, 617, 632, 655, 674, 676, 711, 713, 726, 732], "ζ = 1/2": [55, 86, 101, 108, 116, 116, 120, 125, 150, 150, 173, 186, 204, 212, 255, 257, 266, 268, 302, 303, 313, 313, 314, 329, 332, 333, 383, 388, 393, 402, 489, 494, 497, 497, 504, 512, 519, 525, 528, 535, 596, 603, 619, 623, 626, 627, 643, 645, 664, 664, 706, 709, 723, 729]}, "(ζ, ζ, 0)": {"ζ = 0": [0, 0, 0, 107, 107, 111, 111, 143, 145, 146, 165, 176, 214, 217, 225, 226, 265, 265, 289, 327, 334, 350, 352, 352, 352, 377, 377, 383, 384, 385, 473, 488, 488, 494, 502, 511, 511, 528, 548, 563, 583, 587, 593, 610, 610, 611, 624, 665, 682, 682, 714, 720, 721, 746], "ζ = 1/3*": [90, 90, 102, 102, 115, 127, 133, 133, 151, 158, 158, 160, 222, 222, 227, 238, 275, 275, 287, 287, 318, 318, 340, 343, 344, 350, 360, 360, 395, 403, 489, 491, 491, 492, 512, 514, 514, 522, 533, 533, 611, 618, 618, 620, 620, 627, 632, 632, 671, 671, 708, 708, 723, 724], "ζ = 1/2": [55, 86, 101, 108, 116, 116, 120, 125, 150, 150, 173, 186, 204, 212, 255, 257, 266, 268, 302, 303, 313, 313, 314, 329, 332, 333, 383, 388, 393, 402, 489, 494, 497, 497, 504, 512, 519, 525, 528, 535, 596, 603, 619, 623, 626, 627, 643, 645, 664, 664, 706, 709, 723, 729]}, "(0, 0, ζ)": {"ζ = 0": [0, 0, 0, 107, 107, 111, 111, 143, 143, 146, 176, 184, 214, 223, 225, 225, 265, 265, 302, 327, 334, 334, 350, 352, 352, 377, 377, 383, 384, 385, 473, 473, 488, 488, 502, 502, 511, 511, 548, 553, 583, 583, 587, 593, 610, 610, 665, 665, 682, 682, 714, 721, 731, 746], "ζ = 1/4*": [32, 32, 48, 87, 87, 124, 124, 127, 141, 141, 185, 187, 216, 223, 231, 231, 259, 259, 302, 318, 337, 337, 350, 350, 359, 378, 378, 381, 383, 384, 474, 475, 484, 485, 504, 505, 510, 510, 549, 552, 586, 586, 588, 592, 605, 605, 668, 668, 680, 680, 715, 720, 737, 746], "ζ = 1/2": [61, 61, 61, 61, 91, 91, 135, 135, 135, 135, 189, 189, 220, 220, 244, 244, 244, 244, 306, 306, 344, 344, 344, 344, 372, 372, 381, 381, 381, 381, 479, 479, 479, 479, 508, 508, 508, 508, 551, 551, 590, 590, 595, 595, 595, 595, 675, 675, 675, 675, 717, 717, 744, 744]}}, "density_of_states": {"bin_width_cm-1": 40, "percent_of_modes": [0, 3, 8, 8, 5, 4, 6, 6, 9, 7, 1, 0, 12, 6, 2, 10, 6, 4, 3]}, "mean_frequency_cm-1": 395, "mean_frequency_by_element_cm-1": {"Dy": 124, "Cr": 333, "Te": 263, "O": 472}, "debye_temperature_of_the_mean_frequency_K": 758, "widest_gap_cm-1": 66, "branch_groups": [{"branches": 30, "range_cm-1": [0, 407], "kinetic_energy_percent": {"O": 48, "Dy": 20, "Te": 17, "Cr": 15}}, {"branches": 10, "range_cm-1": [473, 563], "kinetic_energy_percent": {"O": 87, "Cr": 11}}, {"branches": 10, "range_cm-1": [583, 682], "kinetic_energy_percent": {"O": 93}}, {"branches": 4, "range_cm-1": [694, 746], "kinetic_energy_percent": {"O": 94}}], "zero_point_energy_meV_per_atom": 73.5, "vibrational_free_energy_meV_per_atom": {"50 K": 73, "100 K": 72, "200 K": 64, "298 K": 50, "600 K": -29, "1000 K": -188}, "vibrational_entropy_J_per_K_mol_atoms": {"50 K": 1.1, "100 K": 4.1, "200 K": 11.0, "298 K": 17.4, "600 K": 31.9, "1000 K": 43.9}, "isochoric_heat_capacity_J_per_K_mol_atoms": {"50 K": 2.5, "100 K": 6.6, "200 K": 13.7, "298 K": 18.1, "600 K": 22.8, "1000 K": 24.1}, "isochoric_specific_heat_at_298_K_J_per_g_K": 0.372, "mean_on_site_force_constant_N_per_m": {"Dy": 184, "Cr": 402, "Te": 754, "O": 239}, "rms_displacement_along_one_axis_at_298_K_Å": {"Dy": 0.066, "Cr": 0.059, "Te": 0.053, "O": 0.075}, "rms_displacement_along_one_axis_at_0_K_Å": {"Dy": 0.031, "Cr": 0.036, "Te": 0.028, "O": 0.053}, "rms_displacement_by_axis_at_298_K_Å": {"Dy": {"c": 0.059, "perpendicular to c": 0.069}, "Cr": {"c": 0.067, "perpendicular to c": 0.054}, "Te": {"c": 0.059, "perpendicular to c": 0.05}, "O": {"c": 0.078, "perpendicular to c": 0.073}}}, "ground_state": {"method": "r²SCAN+U", "program": "our DFT code", "energy_above_hull_meV_per_atom": 0, "magnetic_order_without_4f_moments": "antiferromagnetic"}, "notes_on_the_results": {"notes": ["The optical frequencies at Γ are without the shift of the longitudinal modes, which takes none above the highest.", "The zone's boundary is listed only where a wave doubles the cell. The softest mode there has 65% of its kinetic energy on Dy, 19% on Te and 10% on O, and moves the atoms mostly perpendicular to c. Dy moves furthest.", "The forces are those of its calculated antiferromagnetic order at 0 K.", "The remaining notes are on the crystal's structure and ground state.", "Learned potentials relaxed some other structures of this formula and put them higher, and DFT didn't calculate them, so one may still be lower."]}, "run_times": {"this_property": ["Our DFT code, r²SCAN+U single point, 134 runs (spin-polarised): from 29 s (36 atoms, 32 k-points) to 2.8 min (72 atoms, 16 k-points) on 16 vCPUs, summing to 2.4 h.", "Our DFT code, PBEsol+U single point (36 atoms, 24 k-points, spin-polarised): 56 s on 4 vCPUs (AMD EPYC).", "Our DFT code, PBEsol+U single point (36 atoms, 90 k-points, spin-polarised): 70 s on 16 vCPUs (Intel Xeon).", "Our DFT code, PBEsol+U relaxation (36 atoms, 24 k-points, spin-polarised, 5 steps): 79 s on 16 vCPUs (AMD EPYC).", "Our DFT code, PBEsol+U single point with band energies, 2 runs (36 atoms, 90 k-points, spin-polarised): 45 s (bands at 10 k-points) and 71 s (bands at 47 k-points) on 16 vCPUs (AMD EPYC).", "Our DFT code, PBEsol+U DFPT permittivity and Born charges with their ground state (36 atoms, 45 k-points, 96-point k-mesh for the field's response in a reduced basis, spin-polarised): 11 min on 16 vCPUs (AMD EPYC).", "phonopy, phonon spectrum and thermal properties from given force constants (18 atoms): 9 s on 4 vCPUs (AMD EPYC).", "phonopy, phonon density of states from given force constants (18 atoms): 4 s on 4 vCPUs (AMD EPYC).", "phonopy, phonon dispersion from given force constants (18 atoms): 2 s on 4 vCPUs (AMD EPYC).", "Together these used 43 vCPU-hours."]}}